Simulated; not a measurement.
{"formula": "MoSbOF9", "space_group": "P2_1/c", "property": "large polarons", "method": {"name": "r²SCAN+rVV10, by Fröhlich's model and Feynman's solution of it, from the band masses, the Born charges and the vibrations at Γ, with the response to a field in r²SCAN", "program": "dft", "known_error": "In our tests on six simple semiconductors and halides, the electrons' coupling lay within 20% of the value that follows from measurements in five (listed by Devreese, arXiv:cond-mat/0004497) and was half of it in CuCl (whose measured phonon we took from memory), and holes, edges of d or f bands and compounds of Pb, Bi or Po weren't tested."}, "notes": ["Spin–orbit coupling is left out. Where an edge is made of the levels of Sb, other than s levels, it can change that carrier's mass severalfold, and the other values change with the mass.", "Masses are in electron masses, at the polar phonons' energy from each band edge, and α is the Fröhlich coupling. The model leaves out short-range forces, which can trap a carrier whatever its α.", "Here k is in the reciprocal vectors of the cell that is given.", "The remaining notes are on the crystal's structure and ground state.", "In a wide-gap oxide of Ti, V, Nb, Ta, Mo or W, the gap in r²SCAN+rVV10 is typically 0 to 15% below the measured edge of absorption, by our tests."], "caution": "Some of these results are doubtful; see the notes after them.", "structure": {"cell": {"a": 7.143, "b": 10.259, "c": 11.451, "beta": 126.07}, "sites": [["Mo", "4e", 0.0021, 0.1828, 0.1536], ["Sb", "4e", 0.4014, 0.0181, 0.6844], ["O", "4e", 0.2589, 0.7467, 0.4417], ["F", "4e", 0.0498, 0.5199, 0.3125], ["F", "4e", 0.0346, 0.1377, 0.0123], ["F", "4e", 0.1308, 0.2531, 0.3311], ["F", "4e", 0.1662, 0.1502, 0.6461], ["F", "4e", 0.1869, 0.6109, 0.145], ["F", "4e", 0.2806, 0.0227, 0.489], ["F", "4e", 0.3763, 0.1128, 0.2815], ["F", "4e", 0.3963, 0.6541, 0.7766], ["F", "4e", 0.4835, 0.5154, 0.6207]], "relaxed_in": "r²SCAN+rVV10", "starting_structure": "a measured one from the Crystallography Open Database"}, "values": {"electron_frohlich_coupling": 21.7, "electron_polaron_binding_meV": null, "electron_polaron_mass_m_e": null, "hole_frohlich_coupling": null, "hole_polaron_binding_meV": null, "hole_polaron_mass_m_e": null, "mean_longitudinal_polar_phonon_meV": 44}, "ground_state": {"method": "r²SCAN+rVV10", "program": "dft", "energy_above_hull_meV_per_atom": 0, "magnetic_order": "none"}, "notes_on_the_results": {"notes": ["ε∞ is 2.24 and ε₀ is 4.56, and 1/ε∞ − 1/ε₀, as a mean over directions, is 0.223. The longitudinal polar modes that screen most lie between 20 and 95 meV. One mean stands for them only roughly.", "Electrons, at the zone-boundary point k = (0.5, 0, 0): the conductivity mass is 18, and α uses ⟨√m⟩² = 27. Summed over the polar modes, α is 21.75, and with a mean phonon of 44 meV the length √(ħ/2mω) is 1.8 Å. The polaron is bound by 2320 meV, and its mass is 100000. By direction and band, the masses run from about 11 to 320 or more, so one mass stands for them only roughly. The polaron's binding and mass count as no value, since so strongly coupled a carrier may well trap itself and hop, which a large polaron's model doesn't describe.", "Holes, at the zone-boundary point k = (0.5, 0, 0): their bands are flat in some direction, so they have no mass, and the model doesn't apply.", "The lowest vibration at Γ, at 8 cm⁻¹, is too near zero to tell whether the crystal would distort.", "The remaining notes are on the crystal's structure and ground state.", "Its volume ends 9% smaller than in the measured structure from which it began. The calculation leaves out thermal and zero-point expansion."]}, "run_times": {"this_property": ["r²SCAN+rVV10 finite-difference Γ-point phonons with their ground state (48 atoms, 16 k-points): 11 min on 16 vCPUs (Intel Xeon 6975P-C).", "r²SCAN DFPT permittivity and Born charges with their ground state (48 atoms, 16 k-points, further k-points of its own for the field's response): 46 s on 16 vCPUs (AMD EPYC).", "r²SCAN+rVV10 single point with band energies, 3 runs (48 atoms, 16 k-points): from 12 s (bands at 11 k-points) to 62 s (bands at 105 k-points) on 16 vCPUs, summing to 89 s.", "Together these used 3.6 vCPU-hours."]}}